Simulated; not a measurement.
{"material": "Si₀.₆₈₇₅Ge₀.₂₈₁₂₅Sn₀.₀₃₁₂₅/Si₀.₅Ge₀.₅ on Si₀.₅Ge₀.₅(001)", "family": "junctions of silicon, germanium and tin", "design": {"substrate": "Si0.5Ge0.5", "face": "001", "first": "Si0.6875Ge0.28125Sn0.03125", "second": "Si0.5Ge0.5"}, "junction": "Si₀.₆₈₇₅Ge₀.₂₈₁₂₅Sn₀.₀₃₁₂₅/Si₀.₅Ge₀.₅ on Si₀.₅Ge₀.₅(001)", "substrate": "Si0.5Ge0.5", "face": "001", "method": "VASP. Each layer is strained to the substrate's lattice and relaxed in r²SCAN+rVV10. Its band edges are HSE06's, plus the shift that spin–orbit coupling gives the valence edge in r²SCAN. A superlattice of the two, relaxed in r²SCAN, lines them up. An alloy's conduction edge is the centre of its lowest unfolded valley. Its valence edge comes from the centre of its cell's three top levels, split again by the standard three-band formula, with its parents' calculated splitting under this strain and the cell's own strength of spin–orbit coupling.", "check_against_measurements": {"summary": "Against 19 measured junctions on (001), the barrier for holes missed by 0.10 eV on average, which passed narrowly. Most were measured by only one laboratory each, 17 have pure silicon as one side, and only three differ in tin, by up to 10%. The four barriers for electrons all join silicon to alloys with at most 35% germanium, so those in germanium-rich or tin alloys are unchecked, as are junctions of germanium with its tin alloys, the (110) face and the gaps.", "properties": {"barrier for holes": {"bar": "met", "least_change_taken_as_resolved": "0.2 eV"}, "barrier for electrons": {"bar": "missed, with only four measured junctions against the six needed, though those were 0.05 eV off on average", "least_change_taken_as_resolved": "0.2 eV"}}}, "limits": "The atoms are at rest and the interfaces abrupt. Each layer is taken as coherent and uniform, whether or not it could be grown so. This method's gaps are mostly too small, by up to about 0.3 eV in cubic III–V compounds, 0.5 in cubic II–VI ones and 0.9 in ZnO, so it can close a narrow gap that is really open. Against the centre of the top levels in cells of 256 atoms, in r²SCAN without spin–orbit coupling, an alloy's valence edge was mostly within 0.04 eV, but up to 0.12 too low in alloys of very unlike anions, whose highest, partly localised level lay up to 0.18 above it. The small cell also mixes the valleys, so the conduction edge can lie 0.3 eV above the cell's lowest level, and is then uncertain by about 0.1.", "definition": "A barrier is the step in energy that a carrier meets in passing from the first layer into the second, as the mean of the superlattice's two interfaces. For electrons it is the second layer's conduction edge less the first's, and for holes the first layer's valence edge less the second's.", "barriers_eV": {"HSE06": {"electrons": 0.135, "holes": -0.076}, "HSE06 with spin–orbit coupling": {"electrons": 0.135, "holes": -0.094}}, "alignment_as_calculated": "of type II, with electrons in the first layer and holes in the second, whose edges lie 0.83 eV apart, though its smaller barrier is near enough to zero for the method's error to change the type", "first_layer": {"material": "Si0.6875Ge0.28125Sn0.03125", "cell": "one special quasirandom structure of 32 atoms", "unstrained_a_by_Vegards_law_A": 5.528, "mean_strain_in_plane_percent": 0.24, "strain_along_growth_axis_percent": -0.4, "mean_tensile_stress_in_plane_GPa": 0.6, "mean_bond_lengths_A": {"Ge–Ge": 2.443, "Ge–Sn": 2.564, "Si–Ge": 2.401, "Si–Si": 2.363, "Si–Sn": 2.53}, "band_gap_eV": {"HSE06": 0.967, "HSE06 with spin–orbit coupling": 0.927}, "HSE06_valleys_above_conduction_edge_eV": {"Δ": [0.1, 0.1, 0.0], "X": [0.19, 0.19, 0.11], "L": [0.69, 0.67, 0.68, 0.69], "Γ": [1.89]}, "splitting_of_top_two_valence_bands_from_its_parents_under_this_strain_eV": 0.021, "small_cells_own_highest_level_above_the_valence_edge_eV": -0.004, "structure_before_relaxing": {"cell_A": [[7.836, 0.0, 0.0], [0.0, 7.836, 0.0], [0.0, 0.0, 11.032]], "symbols": ["Ge", "Ge", "Ge", "Si", "Si", "Si", "Si", "Si", "Ge", "Si", "Si", "Si", "Si", "Ge", "Si", "Si", "Si", "Si", "Si", "Ge", "Si", "Si", "Si", "Si", "Ge", "Ge", "Si", "Ge", "Si", "Si", "Si", "Sn"], "positions_A": [[0.0, 0.0, 0.689], [1.959, 0.0, 2.068], [1.959, 1.959, 3.447], [0.0, 1.959, 4.826], [0.0, 0.0, 6.205], [1.959, 0.0, 7.584], [1.959, 1.959, 8.963], [0.0, 1.959, 10.342], [0.0, 3.918, 0.689], [1.959, 3.918, 2.068], [1.959, 5.877, 3.447], [0.0, 5.877, 4.826], [0.0, 3.918, 6.205], [1.959, 3.918, 7.584], [1.959, 5.877, 8.963], [0.0, 5.877, 10.342], [3.918, 0.0, 0.689], [5.877, 0.0, 2.068], [5.877, 1.959, 3.447], [3.918, 1.959, 4.826], [3.918, 0.0, 6.205], [5.877, 0.0, 7.584], [5.877, 1.959, 8.963], [3.918, 1.959, 10.342], [3.918, 3.918, 0.689], [5.877, 3.918, 2.068], [5.877, 5.877, 3.447], [3.918, 5.877, 4.826], [3.918, 3.918, 6.205], [5.877, 3.918, 7.584], [5.877, 5.877, 8.963], [3.918, 5.877, 10.342]]}, "structure_after_relaxing": {"cell_A": [[7.836, 0.0, 0.0], [0.0, 7.836, 0.0], [0.0, 0.0, 11.011]], "symbols": ["Ge", "Ge", "Ge", "Si", "Si", "Si", "Si", "Si", "Ge", "Si", "Si", "Si", "Si", "Ge", "Si", "Si", "Si", "Si", "Si", "Ge", "Si", "Si", "Si", "Si", "Ge", "Ge", "Si", "Ge", "Si", "Si", "Si", "Sn"], "positions_A": [[-0.032, -0.001, 0.651], [1.958, -0.004, 2.083], [1.915, 1.984, 3.486], [-0.03, 1.952, 4.85], [-0.002, 0.016, 6.177], [1.932, 0.018, 7.542], [1.958, 1.925, 8.954], [-0.002, 1.955, 10.276], [0.023, 3.921, 0.646], [1.933, 3.926, 2.101], [1.937, 5.858, 3.458], [-0.005, 5.885, 4.824], [-0.033, 3.903, 6.156], [1.936, 3.896, 7.546], [1.847, 5.907, 8.852], [-0.007, 5.882, 10.263], [3.952, 0.111, 0.77], [5.882, 0.02, 2.103], [5.918, 1.929, 3.479], [3.947, 1.955, 4.856], [3.918, -0.004, 6.244], [5.902, 0.013, 7.548], [5.88, 1.957, 8.934], [3.922, 1.931, 10.309], [3.895, 3.809, 0.762], [5.905, 3.902, 2.123], [5.898, 5.909, 3.453], [3.922, 5.88, 4.835], [3.949, 3.922, 6.224], [5.899, 3.901, 7.551], [5.99, 5.874, 8.83], [3.927, 5.904, 10.295]]}}, "second_layer": {"material": "Si0.5Ge0.5", "cell": "one special quasirandom structure of 32 atoms", "unstrained_a_by_Vegards_law_A": 5.541, "mean_strain_in_plane_percent": 0.0, "strain_along_growth_axis_percent": -0.26, "mean_tensile_stress_in_plane_GPa": 0.2, "mean_bond_lengths_A": {"Ge–Ge": 2.439, "Si–Ge": 2.396, "Si–Si": 2.359}, "band_gap_eV": {"HSE06": 1.027, "HSE06 with spin–orbit coupling": 0.968}, "HSE06_valleys_above_conduction_edge_eV": {"Δ": [0.06, 0.06, 0.0], "X": [0.2, 0.2, 0.13], "L": [0.46, 0.46, 0.46, 0.46], "Γ": [1.49]}, "splitting_of_top_two_valence_bands_from_its_parents_under_this_strain_eV": 0.0, "small_cells_own_highest_level_above_the_valence_edge_eV": 0.003, "structure_before_relaxing": {"cell_A": [[7.836, 0.0, 0.0], [0.0, 7.836, 0.0], [0.0, 0.0, 11.082]], "symbols": ["Ge", "Si", "Ge", "Ge", "Ge", "Ge", "Si", "Ge", "Si", "Si", "Si", "Ge", "Si", "Ge", "Ge", "Ge", "Ge", "Si", "Si", "Si", "Ge", "Ge", "Ge", "Si", "Si", "Si", "Ge", "Si", "Si", "Ge", "Si", "Si"], "positions_A": [[0.0, 0.0, 0.693], [1.959, 0.0, 2.078], [1.959, 1.959, 3.463], [0.0, 1.959, 4.848], [0.0, 0.0, 6.234], [1.959, 0.0, 7.619], [1.959, 1.959, 9.004], [0.0, 1.959, 10.389], [0.0, 3.918, 0.693], [1.959, 3.918, 2.078], [1.959, 5.877, 3.463], [0.0, 5.877, 4.848], [0.0, 3.918, 6.234], [1.959, 3.918, 7.619], [1.959, 5.877, 9.004], [0.0, 5.877, 10.389], [3.918, 0.0, 0.693], [5.877, 0.0, 2.078], [5.877, 1.959, 3.463], [3.918, 1.959, 4.848], [3.918, 0.0, 6.234], [5.877, 0.0, 7.619], [5.877, 1.959, 9.004], [3.918, 1.959, 10.389], [3.918, 3.918, 0.693], [5.877, 3.918, 2.078], [5.877, 5.877, 3.463], [3.918, 5.877, 4.848], [3.918, 3.918, 6.234], [5.877, 3.918, 7.619], [5.877, 5.877, 9.004], [3.918, 5.877, 10.389]]}, "structure_after_relaxing": {"cell_A": [[7.836, 0.0, 0.0], [0.0, 7.836, 0.0], [0.0, 0.0, 11.053]], "symbols": ["Ge", "Si", "Ge", "Ge", "Ge", "Ge", "Si", "Ge", "Si", "Si", "Si", "Ge", "Si", "Ge", "Ge", "Ge", "Ge", "Si", "Si", "Si", "Ge", "Ge", "Ge", "Si", "Si", "Si", "Ge", "Si", "Si", "Ge", "Si", "Si"], "positions_A": [[0.0, -0.0, 0.748], [1.976, -0.028, 2.099], [1.989, 1.974, 3.428], [-0.031, 1.99, 4.814], [-0.0, 0.0, 6.221], [1.977, 0.031, 7.628], [1.989, 1.977, 9.006], [0.031, 1.989, 10.385], [0.0, 3.918, 0.743], [1.973, 3.946, 2.046], [1.99, 5.862, 3.428], [0.031, 5.846, 4.814], [-0.0, 3.918, 6.218], [1.974, 3.888, 7.569], [1.989, 5.86, 9.006], [-0.031, 5.847, 10.385], [3.918, 0.0, 0.689], [5.86, 0.028, 2.099], [5.847, 1.974, 3.428], [3.946, 1.989, 4.813], [3.918, -0.0, 6.162], [5.859, -0.031, 7.628], [5.848, 1.976, 9.006], [3.89, 1.989, 10.383], [3.918, 3.918, 0.689], [5.863, 3.89, 2.046], [5.847, 5.862, 3.428], [3.89, 5.847, 4.813], [3.918, 3.918, 6.164], [5.862, 3.948, 7.569], [5.847, 5.859, 9.006], [3.946, 5.847, 10.383]]}}, "superlattice_before_relaxing": {"cell_A": [[7.836, 0.0, 0.0], [0.0, 7.836, 0.0], [0.0, 0.0, 33.096]], "symbols": ["Ge", "Ge", "Ge", "Si", "Si", "Si", "Si", "Si", "Ge", "Si", "Si", "Si", "Si", "Ge", "Si", "Si", "Si", "Si", "Si", "Ge", "Si", "Si", "Si", "Si", "Ge", "Ge", "Si", "Ge", "Si", "Si", "Si", "Sn", "Ge", "Ge", "Ge", "Si", "Ge", "Si", "Si", "Si", "Si", "Si", "Si", "Ge", "Ge", "Ge", "Si", "Ge", "Ge", "Si", "Ge", "Ge", "Ge", "Ge", "Si", "Ge", "Si", "Si", "Si", "Ge", "Si", "Ge", "Ge", "Ge", "Ge", "Si", "Si", "Si", "Ge", "Ge", "Ge", "Si", "Si", "Si", "Ge", "Si", "Si", "Ge", "Si", "Si", "Ge", "Si", "Ge", "Ge", "Si", "Si", "Si", "Ge", "Ge", "Si", "Si", "Si", "Si", "Si", "Ge", "Si"], "positions_A": [[7.804, 7.835, 0.651], [1.958, 7.832, 2.083], [1.915, 1.984, 3.486], [7.806, 1.952, 4.85], [7.834, 0.016, 6.177], [1.932, 0.018, 7.542], [1.958, 1.925, 8.954], [7.834, 1.955, 10.276], [0.023, 3.921, 0.646], [1.933, 3.926, 2.101], [1.937, 5.858, 3.458], [7.831, 5.885, 4.824], [7.803, 3.903, 6.156], [1.936, 3.896, 7.546], [1.847, 5.907, 8.852], [7.829, 5.882, 10.263], [3.952, 0.111, 0.77], [5.882, 0.02, 2.103], [5.918, 1.929, 3.479], [3.947, 1.955, 4.856], [3.918, 7.832, 6.244], [5.902, 0.013, 7.548], [5.88, 1.957, 8.934], [3.922, 1.931, 10.309], [3.895, 3.809, 0.762], [5.905, 3.902, 2.123], [5.898, 5.909, 3.453], [3.922, 5.88, 4.835], [3.949, 3.922, 6.224], [5.899, 3.901, 7.551], [5.99, 5.874, 8.83], [3.927, 5.904, 10.295], [7.804, 7.835, 11.663], [1.958, 7.832, 13.094], [1.915, 1.984, 14.497], [7.806, 1.952, 15.862], [0.023, 3.921, 11.657], [1.933, 3.926, 13.112], [1.937, 5.858, 14.469], [7.831, 5.885, 15.836], [3.952, 0.111, 11.781], [5.882, 0.02, 13.114], [5.918, 1.929, 14.491], [3.947, 1.955, 15.868], [3.895, 3.809, 11.774], [5.905, 3.902, 13.134], [5.898, 5.909, 14.464], [3.922, 5.88, 15.846], [0.0, 7.836, 17.265], [1.976, 7.808, 18.616], [1.989, 1.974, 19.945], [7.806, 1.99, 21.331], [7.836, 0.0, 22.738], [1.977, 0.031, 24.145], [1.989, 1.977, 25.523], [0.031, 1.989, 26.902], [0.0, 3.918, 17.26], [1.973, 3.946, 18.563], [1.99, 5.862, 19.945], [0.031, 5.846, 21.331], [0.0, 3.918, 22.735], [1.974, 3.888, 24.086], [1.989, 5.86, 25.523], [7.805, 5.847, 26.902], [3.918, 0.0, 17.206], [5.86, 0.028, 18.616], [5.847, 1.974, 19.945], [3.946, 1.989, 21.33], [3.918, 0.0, 22.679], [5.859, 7.806, 24.145], [5.848, 1.976, 25.523], [3.89, 1.989, 26.9], [3.918, 3.918, 17.206], [5.863, 3.89, 18.563], [5.847, 5.862, 19.945], [3.89, 5.847, 21.33], [3.918, 3.918, 22.681], [5.862, 3.948, 24.086], [5.847, 5.859, 25.523], [3.946, 5.847, 26.9], [0.0, 7.836, 28.318], [1.976, 7.808, 29.669], [1.989, 1.974, 30.997], [7.806, 1.99, 32.384], [0.0, 3.918, 28.312], [1.973, 3.946, 29.616], [1.99, 5.862, 30.998], [0.031, 5.846, 32.384], [3.918, 0.0, 28.259], [5.86, 0.028, 29.669], [5.847, 1.974, 30.998], [3.946, 1.989, 32.383], [3.918, 3.918, 28.259], [5.863, 3.89, 29.616], [5.847, 5.862, 30.997], [3.89, 5.847, 32.383]]}, "superlattice_after_relaxing": {"cell_A": [[7.836, 0.0, 0.0], [0.0, 7.836, 0.0], [0.0, 0.0, 33.096]], "symbols": ["Ge", "Ge", "Ge", "Si", "Si", "Si", "Si", "Si", "Ge", "Si", "Si", "Si", "Si", "Ge", "Si", "Si", "Si", "Si", "Si", "Ge", "Si", "Si", "Si", "Si", "Ge", "Ge", "Si", "Ge", "Si", "Si", "Si", "Sn", "Ge", "Ge", "Ge", "Si", "Ge", "Si", "Si", "Si", "Si", "Si", "Si", "Ge", "Ge", "Ge", "Si", "Ge", "Ge", "Si", "Ge", "Ge", "Ge", "Ge", "Si", "Ge", "Si", "Si", "Si", "Ge", "Si", "Ge", "Ge", "Ge", "Ge", "Si", "Si", "Si", "Ge", "Ge", "Ge", "Si", "Si", "Si", "Ge", "Si", "Si", "Ge", "Si", "Si", "Ge", "Si", "Ge", "Ge", "Si", "Si", "Si", "Ge", "Ge", "Si", "Si", "Si", "Si", "Si", "Ge", "Si"], "positions_A": [[7.807, 7.829, 0.705], [1.99, 7.809, 2.072], [1.954, 1.98, 3.46], [7.805, 1.948, 4.792], [7.835, 0.027, 6.158], [1.928, 0.022, 7.535], [1.957, 1.921, 8.951], [7.833, 1.952, 10.269], [0.023, 3.925, 0.718], [1.966, 3.945, 2.101], [1.944, 5.858, 3.473], [7.832, 5.885, 4.828], [7.802, 3.889, 6.134], [1.931, 3.89, 7.541], [1.844, 5.909, 8.843], [7.828, 5.885, 10.254], [3.946, -0.009, 0.676], [5.847, -0.012, 2.085], [5.882, 1.924, 3.442], [3.952, 1.952, 4.868], [3.918, 7.833, 6.252], [5.907, 0.016, 7.54], [5.882, 1.955, 8.929], [3.924, 1.927, 10.304], [3.896, 3.929, 0.688], [5.872, 3.93, 2.123], [5.891, 5.912, 3.474], [3.92, 5.881, 4.853], [3.95, 3.919, 6.23], [5.905, 3.896, 7.544], [5.995, 5.875, 8.819], [3.929, 5.907, 10.29], [7.801, 7.836, 11.659], [1.953, 7.834, 13.091], [1.897, 1.991, 14.496], [7.813, 1.977, 15.905], [0.024, 3.921, 11.638], [1.925, 3.924, 13.096], [1.933, 5.851, 14.453], [7.83, 5.86, 15.819], [3.956, 0.115, 11.787], [5.889, 0.028, 13.125], [5.932, 1.941, 14.508], [3.937, 1.986, 15.843], [3.895, 3.805, 11.766], [5.914, 3.897, 13.121], [5.902, 5.9, 14.45], [3.923, 5.852, 15.813], [0.0, 7.817, 17.239], [1.96, 7.809, 18.622], [1.977, 1.98, 19.941], [7.802, 1.992, 21.337], [7.837, 0.002, 22.746], [1.977, 0.034, 24.154], [1.99, 1.979, 25.534], [0.032, 1.996, 26.916], [-0.011, 3.937, 17.214], [1.959, 3.948, 18.548], [1.982, 5.859, 19.942], [0.036, 5.846, 21.346], [0.0, 3.917, 22.743], [1.976, 3.885, 24.091], [1.989, 5.858, 25.532], [7.804, 5.841, 26.917], [3.915, -0.007, 17.248], [5.874, 0.011, 18.62], [5.857, 1.975, 19.931], [3.947, 1.991, 21.314], [3.916, 0.004, 22.678], [5.858, 7.806, 24.153], [5.848, 1.979, 25.533], [3.89, 1.993, 26.908], [3.927, 3.926, 17.233], [5.875, 3.91, 18.567], [5.854, 5.864, 19.965], [3.885, 5.847, 21.329], [3.917, 3.915, 22.678], [5.86, 3.949, 24.089], [5.846, 5.856, 25.531], [3.946, 5.844, 26.909], [-0.002, 7.838, 28.324], [1.98, 7.807, 29.664], [2.001, 1.955, 31.01], [7.813, 1.964, 32.382], [0.003, 3.917, 28.342], [1.983, 3.947, 29.648], [1.999, 5.88, 31.015], [0.02, 5.873, 32.367], [3.921, 0.002, 28.258], [5.857, 0.034, 29.672], [5.837, 1.968, 31.023], [3.94, 1.94, 32.426], [3.916, 3.917, 28.273], [5.854, 3.884, 29.635], [5.838, 5.869, 30.995], [3.902, 5.898, 32.407]]}, "run_times": ["r²SCAN+rVV10 relaxation of a strained layer in VASP, 2 runs (32 atoms): 937 to 1,397 s each on 16 vCPUs (AMD EPYC).", "r²SCAN and HSE06 levels of a strained layer in VASP, 2 runs (32 atoms): 923 to 1,232 s each on 16 vCPUs (AMD EPYC).", "r²SCAN levels of a strained layer, without and with spin–orbit coupling, in VASP, 2 runs (32 atoms): 524 to 814 s each on 16 vCPUs (AMD EPYC).", "r²SCAN relaxation of the superlattice in VASP (96 atoms): 1,007 s on 60 vCPUs (AMD EPYC)."]}